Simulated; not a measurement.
{"formula": "MgZn3O4", "space_group": "Cm", "property": "orbital make-up of the electronic states", "method": {"name": "r²SCAN, with Löwdin's projections of the states", "program": "our DFT code", "known_error": "In our tests on 61 crystals, our DFT code and VASP agreed within 0.05 eV on a centre and 1 point on a share nine times in ten, but another choice of orbitals often changes a share by 10 to 60% of itself, and typically moves a centre by 0.1 eV, or by 0.3 for an early metal's d and 0.7 for a metal's p."}, "notes": ["Our DFT code projects the states on free atoms' orbitals, made orthogonal by Löwdin's method, and our own script averages over energy, so counts and shares are approximate.", "A shell's centre is the mean energy of the middle 80% of its filled states, over all its element's atoms, and its marks are the means around their 10% and 90% points. Its count includes its share of the bonds, so a formally empty shell has one too.", "What a shell has below the lowest energy that is counted, as in the 2s bands of N, O and F, is left out, so its count can be short.", "In our tests against measurement (in arXiv:1505.05245 and arXiv:2007.11150), r²SCAN put the d states of Zn and Cd 1.6 to 3.2 eV too high.", "Energies are from the valence-band top, and states are counted down to −12 eV, or −17 for Zn 3d. A shell may have gaps between its marks, so its centre is a mean and needn't be a level. Weight in a distant band can pull a mark far out, and the centre too.", "The shares of the highest filled and the lowest empty state are means over any states that are degenerate with them. Those within 0.3 eV can differ, since a flatter band nearby can outweigh that state.", "The remaining notes are on the crystal's structure and ground state.", "The gap of an oxide of Zn, Cd, In or tetravalent Sn in r²SCAN is often half the real one."], "caution": "Some of these results are doubtful; see the notes after them.", "structure": {"cell": {"a": 11.784, "b": 3.25, "c": 5.609, "beta": 118.43}, "sites": [["Mg", "2a", 0, 0, 0], ["Zn", "2a", 0.2474, 0, 0.9094], ["Zn", "2a", 0.4985, 0, 0.495], ["Zn", "2a", 0.7481, 0, 0.4147], ["O", "2a", 0.0565, 0, 0.7219], ["O", "2a", 0.3064, 0, 0.3042], ["O", "2a", 0.5571, 0, 0.2204], ["O", "2a", 0.8096, 0, 0.8084]], "relaxed_in": "r²SCAN", "starting_structure": "a calculated one from the Materials Project"}, "values": {"filled_shells": {"Zn 3d": {"electrons_per_atom": 9.9, "centre_eV": -4.43, "lower_mark_eV": -5.5, "upper_mark_eV": -2.0}, "O 2p": {"electrons_per_atom": 5.4, "centre_eV": -2.74, "lower_mark_eV": -5.5, "upper_mark_eV": -0.7}}, "shares_within_0.3_eV_of_the_valence_band_top_percent": {"O 2p": 75, "Zn 3d": 23, "the rest": 2}, "shares_within_0.3_eV_of_the_conduction_band_bottom_percent": {"O 2p": 7, "the rest": 92}, "shares_of_the_highest_filled_state_percent": {"O 2p": 75, "Zn 3d": 24, "the rest": 1}, "shares_of_the_lowest_empty_state_percent": {"O 2p": 1, "the rest": 99}}, "ground_state": {"method": "r²SCAN", "program": "our DFT code", "energy_above_hull_meV_per_atom": 25, "magnetic_order": "none"}, "notes_on_the_results": {"notes": ["The rest of the states lies in shells that aren't named, such as most elements' outer s, or in no orbital, as between the atoms. At the conduction-band bottom it is so large that the named shells are a poor description. Most metals' empty p shells aren't projected on, so their neighbours' counts and shares take in part of that weight."]}, "run_times": {"this_property": ["Our DFT code, r²SCAN single point with density of states (8 atoms, 320 k-points, 3,564-point k-mesh for the density of states): 25 s on 16 vCPUs (AMD EPYC)."]}}